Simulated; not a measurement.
{"formula": "CaV2O6", "space_group": "C2/m", "property": "point defect", "of": {"defect": "Ca on V's site"}, "method": {"name": "r²SCAN supercell at one k-point, searched from several starting structures in PBEsol, corrected for its size, and set against HSE06's band edges", "program": "VASP 6.6.1, with our DFT code for the band edges and the permittivity, and pydefect 0.10.1 for the correction", "known_error": "This sort of defect wasn't checked systematically, but donors' levels deeper than 0.1 eV were 0.4 eV from measured ones on average, and anion vacancies' 0.6 eV; formation energies were 0.5 eV off for Schottky and Frenkel pairs, nearly all in halides, and a like calculation of neutral oxygen vacancies was 0.8 eV off."}, "notes": ["Charges from +3 to −3 were calculated, in a supercell of 54 atoms whose images lie 9.5 Å apart. There, at one mean-value k-point, away from Γ, VASP relaxed 19 defect structures with PBEsol, and then, with r²SCAN, the best at each charge that the defect held. A relaxation stops, often at its first step in the second functional, once it is predicted to gain under 4 meV more in the first or 8 meV in the second, and that gain is counted. One that runs out of steps may have up to 50 meV left. The size correction (after Kumagai and Oba) uses a static permittivity of 7.4 to 17.5 by axis.", "The remaining notes are on the crystal's structure and ground state.", "In our tests on thirteen oxides of pentavalent V, the gap in r²SCAN was from 13% narrower than the measured one to 30% wider, and more often wider."], "caution": "Some of these results are doubtful; see the notes after them.", "structure": {"cell": {"a": 10.114, "b": 3.636, "c": 7.131, "beta": 103.5}, "sites": [["Ca", "2a", 0, 0, 0], ["V", "4i", 0.2362, 0, 0.6712], ["O", "4i", 0.0902, 0, 0.7284], ["O", "4i", 0.246, 0, 0.3964], ["O", "4i", 0.3601, 0, 0.874]], "relaxed_in": "r²SCAN", "starting_structure": "a calculated one from the Materials Project"}, "values": {"stable_charges": null, "transition_levels": null}, "ground_state": {"method": "r²SCAN", "program": "our DFT code", "energy_above_hull_meV_per_atom": 0, "magnetic_order": "none"}, "notes_on_the_results": {"notes": ["The band edges are HSE06's, by our DFT code, 4.5 eV apart. Aligned by the mean electrostatic potential, HSE06's valence-band top lies 0.72 eV below r²SCAN's, and its conduction-band bottom 0.63 eV above r²SCAN's, whose gap is 3.16 eV with the supercell's settings. Unless it is said below, a deep level stays put while those edges move, so its depth changes by that edge's shift.", "The defect's levels aren't settled, since at a charge of +1 and −3 the whole cell rearranged. Started from the same rearrangement, the perfect supercell gains nothing that matters in PBEsol, so the rearrangement is the defect's own, and reaches too far for this cell.", "The study goes on without counting those runs of the defect, so none of the numbers below is settled. That leaves no calculated state at a charge of −3, though one there may be stable. It may lie far lower, so any formation energy below may be far too high, and any charge beyond those that were calculated is a guess. As the Fermi level rises through the gap, the defect's charge goes from +3 to +2, then 0, then −1. (+3/+2) lies 0.30 eV above the valence-band top and 4.21 eV below the conduction-band bottom. (+2/0) lies 1.11 eV above the valence-band top and 3.39 eV below the conduction-band bottom. It takes more than one electron at once (negative U), and there the charge +1 lies 0.62 eV higher. (0/−1) lies 3.50 eV above the valence-band top and 1.01 eV below the conduction-band bottom.", "At a charge of −1, it has 7 O at 2.23 to 2.61 Å, where V had 5 O at 1.62 to 1.99 Å, and lies 1.4 Å off the site, and one O atom has moved 1.6 Å off its site. At a charge of 0, with one unpaired electron and 95% of the atoms' spin on two O, it has 7 O at 2.27 to 2.45 Å, where V had 5 O at 1.62 to 1.99 Å, and lies 1.7 Å off the site, and one O atom has moved 1.6 Å off its site. At a charge of +2, with one unpaired electron and 90% of the atoms' spin on two O, it has 6 O at 2.20 to 2.56 Å, where V had 5 O at 1.62 to 1.99 Å, and lies 1.4 Å off the site, and one O atom has moved 1.6 Å away from the defect's site. At a charge of +3, it has 6 O at 2.22 to 2.68 Å, where V had 5 O at 1.62 to 1.99 Å, and lies 1.6 Å off the site, and 2 O atoms have moved 1.3 to 1.7 Å off their sites.", "Formation energy, not settled: 4.53 eV with the Fermi level in mid-gap (2.00 eV at the valence-band top and 3.53 eV at the conduction-band bottom), under the conditions of growth that favour the defect most, with chemical potentials, counted from the elements at 0 K, of −6.72 eV for Ca and −6.02 eV for V, in equilibrium with O₂ gas at 1000 K and 1 bar and solid Ca₂V₂O₇ from the Materials Project. Under the conditions that favour it least, it costs 0.89 eV more.", "At a charge of −1 the defect can capture a hole from the valence-band top, which frees 3.50 eV. Its luminescence isn't settled, since its levels aren't, so these numbers are only for information. The atoms then move, by 3.6 amu^½ Å in mass-weighted distance, and give 1.28 eV to phonons, so the emission peaks at 2.22 eV. Of that relaxation, 0.33 eV is the correction for the cell's size, mostly for the ions' polarisation beyond it. The motion and its forces are only those within the cell. By the forces that set off that motion, the phonons' mean energy is 71 meV, and so the Huang–Rhys factor is 18. That makes the band 0.71 eV wide at half its height in the cold, and 0.76 eV at 300 K. The two states' parabolas cross 0.97 eV up, which is the classical barrier to capture without light. Any error in HSE06's gap passes into these energies.", "At a charge of +3, +1 and −3 at least one starting structure didn't settle, or rearranged the whole cell, and is left out.", "These further numbers aren't settled. States at a charge of +1 and −3 aren't counted, since the whole cell rearranged. If they are counted, then by r²SCAN's own states, at +3, +2, +1, 0, −1 and −3, (0/−3) lies 1.18 eV below the conduction-band bottom, and the uncounted state at a charge of +1 misses being stable by 0.15 eV.", "This Ca has no valence electron left to give once the defect's charge is −3, so at −1 and +3 the further holes are on the host's atoms, some of which may have formed a new bond. Only the nearest neighbours are listed, so longer bonds may be left out.", "The remaining notes are on the crystal's structure and ground state.", "Only estimates put some other structures of this formula higher, so one may still be lower. They rest partly on stored DFT results in our DFT code's r²SCAN and our DFT code's r²SCAN+rVV10, shifted by a fit to the scale of our DFT code's r²SCAN, and partly on a structure that a learned potential relaxed, and DFT didn't."]}, "run_times": {"this_property": ["Our DFT code, r²SCAN single point (9 atoms, 100 k-points): 4 s on 4 vCPUs (AMD EPYC 9R45).", "Our DFT code, HSE06 single point with band energies (9 atoms, 50 k-points, bands at 4 k-points): 35 s on 16 vCPUs (AMD EPYC).", "Our DFT code, r²SCAN single point with band energies (9 atoms, 162 k-points, bands at 4 k-points): 9 s on 4 vCPUs (AMD EPYC).", "Our DFT code, r²SCAN DFPT Γ-point phonons, permittivity and Born charges with their ground state (9 atoms, 100 k-points, 100-point k-mesh for the density and further k-points of its own for the field's response): 62 s on 4 vCPUs (Intel Xeon Platinum 8488C).", "pydefect, finite-size charge corrections, 23 runs: 2 to 3 s each on 4 vCPUs (AMD EPYC), summing to 52 s.", "Its runs, timed or not, include those on the perfect crystal, and any on an element, but not those behind its hull of competing phases."]}}